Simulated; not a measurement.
{"formula": "Hf5Mn4Zn", "space_group": "P4/mmm", "property": "magnetocrystalline anisotropy and orbital moments", "method": {"name": "r²SCAN with spin–orbit coupling, in the projected form, by second variation, summed by tetrahedra", "program": "dft", "known_error": "On 20 ferromagnetic metals in our tests, given their measured structures and orders, it had the measured easy direction for 16 and the anisotropy constant within a factor of two for 10, but another order can reverse its sign. r²SCAN has no unique form for spins that can tilt. On 60 random magnets with small cells, in the DFT code but with smearing, older PAW data and coarser k-meshes, the spin–orbit part in its multicollinear form, which we trust less, differed from the projected form's by a median of 21%, and had the other sign for 6. In the projected form, second variation came within 10% of self-consistent runs for 56 of the 58 of those that had both."}, "notes": ["The anisotropy field is 2K/M, the magnetic hardness is √(K/μ₀M²), and the bound on the energy product is for a coercivity as large as that field.", "With so heavy an element, second variation can be a third off a self-consistent result.", "The anisotropy is for 0 K, and includes the dipolar energy. We haven't tested the orbital moments against measurements.", "An element's sites are numbered as they come in the structure.", "The remaining notes are on the crystal's structure and ground state.", "r²SCAN can give a metal moments that are too large, or that the real one lacks, and can choose the wrong order.", "r²SCAN's large moments on Mn made several metals' volumes over 5% too large in our tests."], "caution": "The crystal's structure or ground state is in some doubt; see the notes after the results.", "values": {"anisotropy_constant_MJ_per_m3": 13.7, "anisotropy_energy_meV_per_magnetic_atom": 7.3, "easy_axis": "c", "direction_is_clear_of_the_k_point_error": true, "anisotropy_field_T": 89, "magnetic_hardness_parameter": 10.74, "bound_on_the_energy_product_kJ_per_m3": 30, "spin_magnetisation_T": 0.39, "orbital_moments_μB": {"spins along c": {"Hf1": -0.109, "Hf2": -0.053, "Hf3": -0.016, "Mn1": -0.1, "Mn2": -0.007}, "spins along a": {"Hf1": -0.051, "Hf2": -0.031, "Hf3": -0.007, "Mn1": -0.044, "Mn2": 0.004}}}, "structure": {"cell": {"a": 3.19, "c": 16.803}, "sites": [["Hf", "1a", 0, 0, 0], ["Hf", "2g", 0, 0, 0.2147], ["Hf", "2g", 0, 0, 0.3951], ["Mn", "2h", 0.5, 0.5, 0.1083], ["Mn", "2h", 0.5, 0.5, 0.3064], ["Zn", "1d", 0.5, 0.5, 0.5]], "relaxed_in": "r²SCAN", "starting_structure": "a calculated one from the Alexandria database"}, "ground_state": {"method": "r²SCAN", "program": "dft", "energy_above_hull_meV_per_atom": 111, "magnetic_order": "ferromagnetic", "kind_of_order_is_decided_in_this_method": false}, "notes_on_the_results": {"notes": ["Spin–orbit coupling is added to the collinear state by second variation. In r²SCAN the spin moments within atomic spheres are Hf1 −0.44, Hf2 −0.22, Hf3 −0.04, Mn1 3.54, Mn2 0.17 μB. The magnetic atoms are taken to be those of Mn1.", "The easy axis is c. Spins at right angles to it, along a, cost 7.32 meV per magnetic atom more, so K = 13.72 MJ/m³, to within about 0.49 from the k-points and how they are summed.", "In meV per magnetic atom, the energy along a less that along c is made of +7.09 from spin–orbit coupling in second variation with smearing, +0.30 from removing the smearing and −0.07 from the dipolar fields between the atoms (without a sample's shape). Half the change in each element's spin–orbit energy is Hf +6.48, Mn −0.41, Zn +0.01. That splits what two elements cause together equally between them, and would add up to the first part if second order were exact.", "Orbital moments are means over a site's atoms, projected on orthogonalised (Löwdin) atomic orbitals, in second variation, and positive where parallel to the atom's spin.", "The dipolar part is summed over the spin density of the run without spin–orbit coupling. It leaves out each atom's field on itself, taking an atom to be all the points that lie nearest to it.", "In its projected form, r²SCAN sees the spin density only along the direction that is being tested, so a tilt of the spins away from that direction has no exchange field.", "The finest k-mesh has 2,304 points. The directions' energies are summed on it by tetrahedra, which have no smearing but converge more slowly with the k-mesh. The density, the spin and orbital moments and the elements' shares have a Gaussian smearing of 0.1 eV. The PAW data and the cutoff, of 528 eV, are the defaults of the DFT code.", "The remaining notes are on the crystal's structure and ground state.", "The magnetic order is undecided, since the lowest states are too close to rank with confidence."]}, "run_times": {"this_property": ["r²SCAN single point (10 atoms, 288 k-points, spin-polarised): 20 s on 8 vCPUs (Intel Xeon).", "NumPy and SciPy, dipolar sum over the spin density: 4 s on 8 vCPUs (Intel Xeon).", "r²SCAN single point with force-theorem magnetic anisotropy, continued from the converged state (10 atoms, 288 k-points, 2,304-point k-mesh for the non-self-consistent bands, spin-polarised): 2.5 min on 8 vCPUs (Intel Xeon).", "Together these used 23 vCPU-minutes."]}}